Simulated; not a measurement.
{"formula": "BS", "space_group": "R-3m", "property": "vacancy", "of": {"defect": "S vacancy", "charge": 0}, "method": {"name": "r²SCAN+rVV10 supercell, relaxed in a fixed cell", "program": "dft", "known_error": "In 25 pure metals the vacancy's energy was 0.3 eV from the measured one on average and up to 1.1 eV off, and five vacancies other than O's in compounds with a gap were 0.2 to 1.1 eV too low; no alloy or metallic compound was checked, and of magnetic compounds only two oxides, whose O vacancies were 0.3 and 0.9 eV too high."}, "notes": ["It is in a supercell of 72 atoms that repeats every 10.3 Å.", "In the compound the chemical potential of S is at most its element's, and wherever it is lower, the vacancy costs less by as much.", "Only the neutral defect was calculated, though in a crystal with a gap a charged one may cost less.", "The remaining notes are on the crystal's structure and ground state.", "The gap in r²SCAN+rVV10 is typically 20 to 30% too narrow, by our tests."], "structure": {"cell": {"a": 3.05, "c": 20.446}, "sites": [["B", "6c", 0, 0, 0.0415], ["S", "6c", 0, 0, 0.251]], "relaxed_in": "r²SCAN+rVV10", "starting_structure": "a calculated one from the Open Quantum Materials Database"}, "values": {"formation_energy_with_its_atom_put_in_its_element_eV": 4.49, "the_same_with_no_atom_moved_eV": 4.73, "element_as": "orthorhombic S₈ (space group Fddd)", "change_of_net_moment_muB": 0.0}, "ground_state": {"method": "r²SCAN+rVV10", "program": "dft", "energy_above_hull_meV_per_atom": 0, "magnetic_order": "none"}, "notes_on_the_results": {"notes": ["Relaxing moves the nearest atoms: 3 B by 0.05 Å outwards.", "The crystal's gap in r²SCAN+rVV10 is 2.23 eV, and the vacancy leaves 4.0 empty states in it, about 1.6 eV above the valence band. Its filled levels lie in the valence band or near it, so any electrons that it frees lie that low, which doesn't rule out a deep donor.", "A learned potential (PET-OMat) gave DFT its first guess, and found no other low minimum by pushing the atoms around this vacancy."]}, "run_times": {"this_property": ["The learned potential PET-OMat, relaxations of a supercell with a vacancy (71 atoms, 1 defect position): 45 s on 16 vCPUs (AMD EPYC).", "r²SCAN+rVV10 relaxation in a fixed cell, 2 runs (8 k-points): 15 s (71 atoms, 4 steps) and 16 s (72 atoms, 5 steps) on 16 vCPUs (AMD EPYC).", "r²SCAN+rVV10 single point, 4 runs (71 atoms): from 11 s (8 k-points) to 27 s (8 k-points, spin-polarised) on 16 vCPUs (AMD EPYC), summing to 87 s.", "r²SCAN+rVV10 single point, 2 runs (4 atoms): 5 s (486 k-points) and 5 s (144 k-points) on 4 vCPUs (AMD EPYC).", "Together these used 44 vCPU-minutes.", "Its runs, timed or not, include those on the perfect crystal, but not any shared ones behind its element's energy."]}}